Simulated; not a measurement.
{"formula": "NbV2C", "space_group": "Cmcm", "property": "electron–phonon coupling and superconductivity", "method": {"name": "Harmonic phonons and their coupling to the electrons by linear response in r²SCAN, without spin–orbit coupling, and then the isotropic Eliashberg equations, with an assumed μ* of 0.13, the conventional value (arXiv:cond-mat/9604124), which we take at the phonons' root mean square energy", "program": "dft", "known_error": "In our tests on 39 superconductors it gave 0.3 to 5.5 times the measured transition temperature, and typically 1.3 times, on 20 its λ was typically 1.5 times the value inferred from experiment, and a few metals that hardly superconduct, or don't, got transitions of up to 12 K."}, "notes": ["The mesh of phonons stands for a supercell 11 Å wide. The electrons' smearing of 0.4 eV, with which the phonons were calculated, can hide a weak charge-density wave. For the sums over the Fermi surface, the phonons and their coupling were interpolated onto a much denser mesh.", "With an eighth of the points on the mesh for the Fermi surface, λ comes out within 1%. The full mesh's density of states is within 3% of the converged one. The phonons' own mesh wasn't refined. At q = (0, 0, 0.5), q = (0, 1, 0.5) and q = (0.5, 0.5, 0) in the reciprocal axes of the cell that is given, where a distortion would double the primitive cell, the phonons are merely interpolated, so an instability there could be missed.", "A transition temperature of zero means that none was found down to 0.1 K."], "values": {"electron_phonon_coupling_lambda": 0.24, "lambda_by_the_element_that_moves": {"Nb": 0.08, "V": 0.13, "C": 0.03}, "three_lowest_branches_share_of_lambda_percent": 23, "most_strongly_coupled_share_of_the_zone_that_gives_half_of_lambda_percent": 46, "superconducting_temperature_K": 0.0, "superconducting_temperature_at_other_mu_star_K": {"0.10": 0, "0.16": 0}, "superconducting_temperature_anisotropic_K": 0.0, "sommerfeld_coefficient_with_phonon_enhancement_mJ_per_K2_per_mol_of_formula_units": 4.9, "states_of_both_spins_at_fermi_level_per_eV_per_atom": 0.42, "plasma_energy_eV": 4.0, "root_mean_square_fermi_speed_1e6_m_per_s": 0.42, "coupling_weighted_logarithmic_mean_phonon_energy_meV": 31, "coupling_weighted_root_mean_square_phonon_energy_meV": 36, "lambda_times_mean_square_phonon_energy_meV2": 320, "phonon_energy_below_which_half_of_lambda_lies_meV": 32, "highest_phonon_energy_meV": 72}, "structure": {"cell": {"a": 3.088, "b": 8.873, "c": 6.915}, "sites": [["Nb", "4c", 0, 0.0431, 0.25], ["V", "8f", 0, 0.3434, 0.0568], ["C", "4c", 0, 0.7588, 0.25]], "relaxed_in": "r²SCAN", "starting_structure": "a calculated one from the Alexandria database"}, "ground_state": {"method": "r²SCAN", "program": "dft", "energy_above_hull_meV_per_atom": 27, "magnetic_order": "none"}, "run_times": {"this_property": ["r²SCAN single point, 2 runs (8 atoms): 4 s (96 k-points) and 12 s (960 k-points) on 4 vCPUs.", "r²SCAN relaxation (8 atoms, 432 k-points, 4 steps): 9 s on 4 vCPUs (Intel Xeon 6975P-C).", "r²SCAN DFPT electron–phonon coupling with its ground state, Boltzmann resistivity and Eliashberg equations (8 atoms, 324 k-points, 12-point q-mesh, 6,144-point fine k- and q-mesh): 82 min on 60 vCPUs (Intel Xeon).", "Together these used 82 vCPU-hours."]}}